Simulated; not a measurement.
{"formula": "Pr2SbO5F", "space_group": "P2_1/c", "property": "band gap", "method": {"name": "HSE06, without phonons or spin–orbit coupling, but for the values that name the coupling", "program": "our DFT code", "known_error": "In our tests on crystals other than halides to which it gave 4 to 6 eV, HSE06 missed 14 measured band gaps by 0.4 eV on average, nearly always too narrow, and 28 edges of absorption by as much, either way."}, "notes": ["Real 4f levels can lie within the gap, and absorb light below it.", "Coordinates of k are in the reciprocal axes of the conventional cell.", "The remaining notes are on the crystal's structure and ground state.", "Pr is calculated as trivalent, with its 4f electrons held in the core, so their moment and levels are left out. Its PAW file is pslibrary's, regenerated with an added f projector that was set by agreement with VASP.", "Pr's filled 4f level can really lie above the anions' bands, and narrow the gap greatly. Pr₂O₃'s measured optical gap is 3.9 eV (quoted by Boust et al., arXiv:2110.00400), while in our test HSE06 gave 5.3 with Pr's 4f shell frozen.", "The ground state's values with spin–orbit coupling are our DFT code's without it, plus the changes that VASP finds in r²SCAN, since our DFT code can't add it with our PAW files that hold 4f electrons in the core."], "caution": "Some of these results are doubtful; see the notes after them.", "structure": {"cell": {"a": 7.041, "b": 6.637, "c": 11.98, "beta": 122.08}, "sites": [["Pr", "4e", 0.0302, 0.2194, 0.4116], ["Pr", "4e", 0.4106, 0.0909, 0.2856], ["Sb", "4e", 0.2891, 0.6465, 0.4278], ["O", "4e", 0.0126, 0.0688, 0.2129], ["O", "4e", 0.2295, 0.5479, 0.5622], ["O", "4e", 0.2719, 0.5809, 0.9793], ["O", "4e", 0.35, 0.7341, 0.292], ["O", "4e", 0.3772, 0.1504, 0.9264], ["F", "4e", 0.2206, 0.1163, 0.6441]], "relaxed_in": "r²SCAN", "starting_structure": "a calculated one from the Materials Project"}, "values": {"band_gap_eV": 5.59, "gap_type": "indirect", "valence_top_at": "zone-boundary point k = (0, 0.5, 0)", "conduction_bottom_at": "Γ", "least_direct_gap_eV": 5.66, "least_direct_gap_at": "Γ", "band_gap_with_spin_orbit_eV": 5.59, "least_direct_gap_with_spin_orbit_eV": 5.66}, "ground_state": {"method": "r²SCAN", "program": "our DFT code", "energy_above_hull_meV_per_atom": 0, "band_gap_eV": 4.56, "band_gap_with_spin_orbit_eV": 4.56, "magnetic_order_without_4f_moments": "none"}, "notes_on_the_results": {"notes": ["Spin–orbit coupling doesn't change the gap in VASP's r²SCAN on this structure, and so is taken not to change HSE06's. That is only an estimate. The least direct gap with it is estimated in the same way. The coupling can't be added in our DFT code, since our PAW files with 4f electrons in the core are only scalar-relativistic.", "The remaining notes are on the crystal's structure and ground state.", "The crystal's relaxation began in space group P2_1 with 36 atoms in the primitive cell, and ended within 0.03 Å of the higher symmetry of space group P2_1/c."]}, "run_times": {"this_property": ["Our DFT code, HSE06 single point with band energies (36 atoms, 12 k-points, bands at 6 k-points): 8.5 min on 16 vCPUs (AMD EPYC)."]}}